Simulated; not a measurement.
{"material": "amorphous SiO₂/largely crystalline HfO₂ with an oxide layer of P, at 10.9×10¹⁴ cations/cm²", "family": "thinner and thicker dipole layers between amorphous silica and largely crystalline hafnia", "design": {"dopant": "P", "codopant": null, "share": 50, "cations": 12}, "added_cations_1e14_per_cm2": {"P": 10.88}, "method": "Learned potentials made this structure. NEP89 quenched the two films, and PET-MAD relaxed them, and then, with every mass set to 25 u, melted the middle of the stack at 5000 K, held it at 3200 K for 4.5 ps, cooled it to 1400 K in 9 ps and then to 100 K, and relaxed it. r²SCAN at 500 eV (PAW, Γ point, dipole correction) then relaxed it for up to 12 steps, towards 0.12 eV/Å. Atoms tagged 0 stayed where the potentials put them, and those tagged 2 moved as one body. The undoped stacks' and crystalline oxides' values were calculated beforehand in the DFT code, with the same PAW files. A threshold shift is the vacuum step of a blank, which is the same stack with a layer of HfO₂, less this stack's. In trials with P alone, at eight cations a cell, no chain of bonds joined the silica to the hafnia in 3 of 16 cells. The shift of such a cell is that of two separate faces with the oxide between them, and not of a bonded gate stack. The blank's layer has as many cations as this one. What HSE06 adds to the blank is taken from a blank with eight. No cell was tested for whether bonds still join the silica to the hafnia.", "check_against_measurements": "At this dose the method failed its check. With La, Al and Y, mean shifts from the blank were 0.37 V off, where predicting no shift gives 0.29, though the three came out in the measured order. From the stack with no layer, which wasn't the check's zero, they were 0.20 V off. The measured values were interpolated or scaled from other doses, and the other elements and quantities are unchecked at this one. No measured shift was compared for P.", "limits": "There is no silicon channel, gate metal or fixed charge, and the layer was put at the interface by hand. The potentials have no explicit long-range electrostatics. PET-MAD's energies favour large dipoles more than r²SCAN's do, so it probably exaggerates differences between layers. The slab's free faces can set its gap. The melt's height is fixed by an assumed volume for each oxide, which the added thickness mostly repeats.", "note": "This is one small glass. Its step scatters from glass to glass by 0.6 to 1.2 V, depending on the layer, so only the mean of many is a prediction. A state's shares are as the DFT code divides it among the atoms, and another division would give other shares.", "zero_of_the_shifts": "The blank only adds HfO₂ to HfO₂, which should shift nothing, yet its vacuum step lies 0.41 ± 0.05 V from that of the stack with no layer, for an unknown cause. So the zero of these shifts is unsure by about that much, and those from the blank were mostly more negative than the measured ones.", "threshold_shift_of_all_cells_V": {"mean": -1.039, "standard_error": 0.156, "cells": 119, "mean_from_the_stack_with_no_layer": -0.634}, "r2SCAN": {"vacuum_step_hafnia_less_silica_eV": -1.734, "slab_gap_eV": 4.169, "highest_filled_state_shares": {"O": 0.95, "Si": 0.0, "Hf": 0.0, "P": 0.04}, "lowest_empty_state_shares": {"O": 0.4, "Si": 0.0, "Hf": 0.6, "P": 0.0}, "threshold_shift_V": 0.705, "largest_force_left_eV_per_angstrom": 0.112, "dopants": {"P": {"effective_coordination_number": 3.82, "oxygen_bond_angstrom": 1.53, "share_of_its_oxygens_on_Si": 0.05, "share_of_its_oxygens_on_Hf": 0.58}}, "Si_O_Si_bridges": 47, "oxygens_on_one_Si": 2, "O_O_bonds": 0}, "structure_from_the_learned_potentials": {"cell_angstrom": [10.5, 10.5, 33.0], "elements": "O Si O Si O O Si Si O Si O Si O O O O Si O O O O Si Si O O O Si O O O O O Si O O O O Si O O O O Si O O Si Si Si O O O Si O O Si O O O O O O Si Si O O O O O Si Si Si Si O Hf O O Hf O O O Hf Hf O O O Hf O Hf O Hf O O Hf O O O O Hf O O O O O Hf Hf O O Hf Hf O O Hf Hf O Hf O O Hf O O O O O O O O Hf O Hf O Hf O O O O O O Hf O O O Hf Hf Hf O O O O O O O P O P O O O O O P O P P O O P P P O O O O O O O O O O O O P P O P P O", "tags": "001110000111110001010111100110010101011101101011111100110110000000000011112222222112121111212222121111112121222222222121111222211122121211112111111111111111111111111111111111111111111111", "positions_angstrom": [[10.264, 2.8, 5.751], [2.263, 7.018, 7.295], [5.588, 3.148, 13.767], [7.205, 0.145, 12.283], [1.681, 8.548, 10.847], [3.798, 2.827, 8.54], [10.419, 5.594, 7.791], [8.931, 3.667, 6.26], [3.517, 6.931, 6.292], [4.687, 6.705, 12.553], [4.895, 1.172, 10.368], [3.899, 2.416, 10.169], [7.777, 4.288, 11.965], [4.163, 9.072, 10.202], [2.628, 7.058, 8.876], [5.298, 7.05, 8.116], [6.586, 6.3, 8.708], [8.743, 10.371, 12.735], [7.691, 7.498, 8.773], [8.683, 6.525, 10.969], [1.378, 5.684, 7.112], [10.133, 0.848, 12.65], [4.562, 9.725, 13.566], [8.87, 2.599, 10.139], [0.181, 0.34, 11.159], [4.754, 1.205, 6.599], [3.985, 2.627, 6.936], [6.63, 9.795, 11.013], [1.167, 0.982, 13.251], [5.816, 10.239, 8.57], [1.142, 0.468, 6.381], [4.438, 8.123, 13.355], [9.658, 3.0, 8.821], [3.568, 0.151, 12.715], [2.437, 2.69, 6.388], [3.103, 2.76, 13.284], [10.167, 6.987, 8.567], [7.325, 5.746, 11.43], [4.483, 3.567, 11.213], [6.094, 10.251, 13.438], [7.506, 3.908, 5.474], [4.176, 5.305, 13.232], [5.348, 10.158, 10.087], [3.308, 9.922, 7.691], [9.59, 2.385, 12.556], [5.055, 7.336, 6.529], [0.521, 9.56, 10.263], [9.044, 7.443, 9.661], [6.392, 5.582, 10.118], [7.138, 1.727, 11.915], [9.573, 8.84, 10.192], [4.328, 3.731, 12.853], [1.452, 8.335, 6.787], [1.031, 9.946, 8.788], [3.05, 7.879, 10.242], [2.532, 1.869, 10.922], [5.306, 8.948, 6.305], [3.752, 6.8, 11.226], [6.315, 6.562, 12.412], [5.923, 6.235, 5.663], [10.247, 4.506, 8.973], [1.723, 9.815, 7.366], [6.281, 4.722, 6.235], [6.855, 5.044, 7.724], [4.933, 3.802, 6.307], [8.547, 2.899, 7.643], [9.44, 5.187, 6.57], [0.447, 2.175, 8.236], [0.943, 2.064, 6.666], [4.836, 10.209, 7.264], [2.535, 1.428, 12.523], [8.325, 2.802, 11.65], [6.427, 2.597, 21.459], [0.848, 8.978, 21.765], [0.572, 6.385, 27.463], [0.567, 8.826, 27.525], [9.322, 2.439, 27.102], [2.318, 6.434, 25.504], [4.068, 6.384, 27.461], [2.319, 1.186, 25.52], [2.318, 7.68, 27.093], [4.067, 9.104, 22.17], [7.776, 0.009, 23.822], [9.319, 9.159, 25.711], [4.197, 5.077, 23.856], [5.821, 2.438, 27.102], [0.622, 7.804, 20.284], [6.034, 3.652, 23.228], [0.432, 0.407, 20.679], [2.496, 6.448, 23.36], [5.816, 6.438, 25.504], [4.063, 7.664, 23.723], [0.571, 5.021, 25.986], [2.319, 3.904, 25.705], [7.57, 8.827, 27.526], [0.57, 3.583, 27.521], [3.468, 5.622, 20.484], [9.319, 7.682, 27.095], [7.62, 2.681, 23.82], [5.155, 3.918, 18.747], [9.314, 8.758, 22.18], [7.435, 5.575, 19.596], [7.344, 5.226, 23.898], [9.272, 6.965, 23.397], [4.069, 10.273, 26.002], [2.524, 2.351, 18.999], [9.322, 6.434, 25.508], [1.598, 6.084, 19.867], [7.571, 10.274, 26.005], [5.821, 3.909, 25.707], [7.571, 1.141, 27.479], [2.32, 2.436, 27.103], [0.569, 10.273, 26.003], [9.323, 3.904, 25.703], [7.573, 5.021, 25.984], [0.573, 1.139, 27.479], [4.068, 8.825, 27.523], [9.082, 1.496, 23.469], [4.071, 1.139, 27.478], [1.298, 5.024, 21.716], [5.859, 5.208, 21.896], [8.804, 3.921, 17.736], [1.864, 3.064, 23.139], [5.821, 9.163, 25.715], [7.573, 3.584, 27.517], [5.82, 1.19, 25.52], [5.819, 7.681, 27.093], [2.567, 7.737, 21.822], [7.389, 9.366, 22.244], [0.536, 0.396, 23.709], [4.069, 5.02, 25.986], [2.318, 9.159, 25.712], [7.52, 7.865, 23.721], [9.32, 1.185, 25.522], [4.295, 2.173, 22.427], [7.568, 6.386, 27.457], [2.462, 10.336, 21.844], [2.459, 1.113, 23.378], [4.793, 1.467, 19.914], [5.821, 8.061, 21.919], [4.069, 3.582, 27.519], [5.323, 5.427, 19.925], [4.447, 2.315, 18.005], [5.845, 6.651, 23.408], [4.081, 10.016, 15.156], [7.155, 9.22, 20.097], [1.57, 4.64, 18.353], [2.878, 3.101, 16.779], [10.013, 3.167, 22.375], [5.53, 2.684, 16.246], [10.027, 5.425, 19.62], [9.567, 0.714, 20.212], [8.802, 1.484, 17.094], [7.516, 9.025, 16.086], [5.965, 8.752, 16.029], [8.768, 6.274, 21.566], [7.656, 2.413, 14.957], [8.393, 8.13, 15.382], [0.492, 2.531, 17.48], [6.285, 3.423, 15.159], [7.519, 0.055, 15.703], [9.492, 2.67, 17.902], [8.762, 6.082, 20.045], [6.745, 4.79, 15.334], [8.841, 7.554, 19.224], [5.274, 1.596, 21.336], [0.739, 3.988, 22.715], [8.508, 1.284, 15.541], [7.653, 9.067, 17.664], [0.45, 5.038, 23.864], [5.124, 0.354, 17.329], [9.422, 2.048, 19.39], [9.742, 0.978, 14.813], [2.597, 7.268, 18.567], [5.129, 7.12, 18.735], [0.7, 7.617, 23.447], [8.564, 0.76, 21.361], [3.844, 8.742, 17.281], [3.923, 10.317, 23.886], [3.951, 9.031, 19.868], [4.75, 9.688, 16.493], [3.891, 8.022, 18.761], [5.654, 0.156, 21.814], [1.89, 3.235, 17.933], [8.188, 8.914, 19.099], [9.254, 10.074, 19.13]]}, "structure_after_r2SCAN": {"cell_angstrom": [10.5, 10.5, 33.0], "elements": "O Si O Si O O Si Si O Si O Si O O O O Si O O O O Si Si O O O Si O O O O O Si O O O O Si O O O O Si O O Si Si Si O O O Si O O Si O O O O O O Si Si O O O O O Si Si Si Si O Hf O O Hf O O O Hf Hf O O O Hf O Hf O Hf O O Hf O O O O Hf O O O O O Hf Hf O O Hf Hf O O Hf Hf O Hf O O Hf O O O O O O O O Hf O Hf O Hf O O O O O O Hf O O O Hf Hf Hf O O O O O O O P O P O O O O O P O P P O O P P P O O O O O O O O O O O O P P O P P O", "tags": "001110000111110001010111100110010101011101101011111100110110000000000011112222222112121111212222121111112121222222222121111222211122121211112111111111111111111111111111111111111111111111", "positions_angstrom": [[10.264, 2.8, 5.751], [2.263, 7.018, 7.295], [5.667, 3.187, 13.744], [7.246, 0.146, 12.27], [1.688, 8.544, 10.847], [3.798, 2.827, 8.54], [10.419, 5.594, 7.791], [8.931, 3.667, 6.26], [3.517, 6.931, 6.292], [4.71, 6.713, 12.551], [4.919, 1.18, 10.372], [3.927, 2.427, 10.165], [7.805, 4.294, 11.964], [4.17, 9.077, 10.202], [2.628, 7.058, 8.876], [5.298, 7.05, 8.116], [6.586, 6.3, 8.708], [8.781, 10.383, 12.726], [7.691, 7.498, 8.773], [8.698, 6.534, 10.964], [1.378, 5.684, 7.112], [10.178, 0.863, 12.658], [4.619, 9.729, 13.562], [8.873, 2.592, 10.135], [0.214, 0.338, 11.167], [4.754, 1.205, 6.599], [3.985, 2.627, 6.936], [6.645, 9.801, 11.009], [1.225, 0.997, 13.236], [5.816, 10.239, 8.57], [1.142, 0.468, 6.381], [4.475, 8.129, 13.364], [9.658, 3.0, 8.821], [3.619, 0.151, 12.718], [2.437, 2.69, 6.388], [3.181, 2.753, 13.294], [10.167, 6.987, 8.567], [7.349, 5.75, 11.43], [4.522, 3.578, 11.205], [6.153, 10.243, 13.441], [7.506, 3.908, 5.474], [4.206, 5.311, 13.23], [5.357, 10.163, 10.086], [3.308, 9.922, 7.691], [9.633, 2.402, 12.538], [5.055, 7.336, 6.529], [0.531, 9.56, 10.265], [9.049, 7.453, 9.656], [6.411, 5.584, 10.122], [7.17, 1.731, 11.925], [9.579, 8.849, 10.188], [4.383, 3.741, 12.842], [1.452, 8.335, 6.787], [1.031, 9.946, 8.788], [3.057, 7.882, 10.24], [2.568, 1.883, 10.93], [5.306, 8.948, 6.305], [3.769, 6.812, 11.23], [6.337, 6.567, 12.409], [5.923, 6.235, 5.663], [10.247, 4.506, 8.973], [1.723, 9.815, 7.366], [6.281, 4.722, 6.235], [6.855, 5.044, 7.724], [4.933, 3.802, 6.307], [8.547, 2.899, 7.643], [9.44, 5.187, 6.57], [0.447, 2.175, 8.236], [0.943, 2.064, 6.666], [4.836, 10.209, 7.264], [2.596, 1.435, 12.523], [8.352, 2.807, 11.648], [6.524, 2.665, 21.447], [0.963, 9.018, 21.716], [0.679, 6.473, 27.432], [0.674, 8.915, 27.493], [9.429, 2.527, 27.07], [2.425, 6.522, 25.473], [4.175, 6.472, 27.43], [2.426, 1.275, 25.489], [2.425, 7.768, 27.062], [4.177, 9.168, 22.141], [7.898, 0.094, 23.779], [9.426, 9.247, 25.68], [4.308, 5.153, 23.821], [5.928, 2.527, 27.071], [0.749, 7.839, 20.249], [6.166, 3.738, 23.197], [0.533, 0.477, 20.658], [2.612, 6.514, 23.331], [5.923, 6.526, 25.472], [4.167, 7.74, 23.7], [0.678, 5.11, 25.955], [2.426, 3.993, 25.674], [7.677, 8.915, 27.495], [0.677, 3.672, 27.489], [3.589, 5.602, 20.377], [9.426, 7.771, 27.063], [7.749, 2.773, 23.799], [5.366, 3.944, 18.701], [9.432, 8.819, 22.136], [7.577, 5.61, 19.574], [7.457, 5.309, 23.863], [9.384, 7.043, 23.369], [4.176, 10.361, 25.971], [2.692, 2.498, 19.019], [9.429, 6.523, 25.476], [1.724, 6.115, 19.81], [7.678, 10.363, 25.973], [5.928, 3.997, 25.676], [7.678, 1.23, 27.448], [2.427, 2.525, 27.071], [0.676, 10.362, 25.972], [9.43, 3.993, 25.672], [7.68, 5.109, 25.952], [0.68, 1.228, 27.448], [4.174, 8.913, 27.491], [9.2, 1.577, 23.438], [4.178, 1.227, 27.446], [1.444, 5.092, 21.697], [5.97, 5.295, 21.862], [9.022, 3.995, 17.668], [1.956, 3.142, 23.143], [5.928, 9.251, 25.684], [7.68, 3.672, 27.486], [5.927, 1.279, 25.489], [5.926, 7.769, 27.062], [2.704, 7.76, 21.773], [7.51, 9.442, 22.208], [0.638, 0.473, 23.683], [4.176, 5.109, 25.954], [2.425, 9.248, 25.68], [7.634, 7.946, 23.688], [9.427, 1.274, 25.49], [4.359, 2.216, 22.358], [7.675, 6.474, 27.426], [2.561, 10.381, 21.822], [2.563, 1.182, 23.332], [4.941, 1.51, 19.874], [5.932, 8.139, 21.897], [4.176, 3.67, 27.487], [5.462, 5.464, 19.875], [4.598, 2.366, 17.984], [5.956, 6.738, 23.379], [4.179, 10.044, 15.161], [7.266, 9.245, 20.045], [1.677, 4.714, 18.246], [3.02, 3.123, 16.75], [10.131, 3.246, 22.32], [5.652, 2.686, 16.207], [10.161, 5.444, 19.627], [9.669, 0.768, 20.175], [8.956, 1.549, 17.024], [7.641, 9.075, 16.034], [6.089, 8.789, 16.017], [8.895, 6.329, 21.547], [7.761, 2.463, 14.909], [8.5, 8.209, 15.276], [0.664, 2.524, 17.492], [6.377, 3.458, 15.123], [7.612, 0.118, 15.701], [9.651, 2.716, 17.852], [8.899, 6.122, 20.028], [6.818, 4.825, 15.329], [8.978, 7.584, 19.198], [5.379, 1.656, 21.307], [0.848, 4.066, 22.682], [8.606, 1.332, 15.487], [7.838, 9.069, 17.607], [0.534, 5.115, 23.824], [5.261, 0.384, 17.318], [9.518, 2.088, 19.335], [9.82, 0.991, 14.741], [2.711, 7.334, 18.543], [5.248, 7.171, 18.72], [0.822, 7.688, 23.405], [8.651, 0.822, 21.309], [3.969, 8.786, 17.27], [4.022, 10.396, 23.855], [4.067, 9.089, 19.845], [4.881, 9.722, 16.478], [4.01, 8.074, 18.745], [5.769, 0.223, 21.792], [2.039, 3.3, 17.901], [8.317, 8.942, 19.061], [9.375, 10.11, 19.108]]}, "run_times": ["melt and quench of 2 cells with the learned potential PET-MAD, 64 runs (186 atoms): 3,452 to 8,199 s each on 4 vCPUs (AMD EPYC, Intel Xeon).", "r²SCAN relaxation, 126 runs (186 atoms): 158 to 898 s each on 16 vCPUs (AMD EPYC, Intel Xeon).", "HSE06 single point, 4 runs (186 atoms): 742 to 1,096 s each on 16 vCPUs (AMD EPYC)."]}